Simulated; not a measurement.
{"formula": "Ca2FeH6", "space_group": "Fm-3m", "property": "orbital make-up of the electronic states", "method": {"name": "r²SCAN, with Löwdin's projections of the states", "program": "our DFT code", "known_error": "In our tests on 61 crystals, our DFT code and VASP agreed within 0.05 eV on a centre and 1 point on a share nine times in ten, but another choice of orbitals often changes a share by 10 to 60% of itself, and typically moves a centre by 0.1 eV, or by 0.3 for an early metal's d and 0.7 for a metal's p."}, "notes": ["Our DFT code projects the states on free atoms' orbitals, made orthogonal by Löwdin's method, and our own script averages over energy, so counts and shares are approximate.", "A shell's centre is the mean energy of the middle 80% of its filled states, over all its element's atoms, and its marks are the means around their 10% and 90% points. Its count includes its share of the bonds, so a formally empty shell has one too.", "Energies are from the valence-band top, and states are counted down to −12 eV. A shell may have gaps between its marks, so its centre is a mean and needn't be a level. Weight in a distant band can pull a mark far out, and the centre too.", "The shares of the highest filled and the lowest empty state are means over any states that are degenerate with them. Those within 0.3 eV can differ, since a flatter band nearby can outweigh that state.", "The rest of the states lies in shells that aren't named, such as most elements' outer s, or in no orbital, as between the atoms. Most metals' empty p shells aren't projected on, so their neighbours' counts and shares take in part of that weight.", "The empty d shell of Ca is projected on for the shares, and not for the counts.", "The d shell of Ca is wide enough to take in part of the neighbours' states, so its weight in the filled states can be too high.", "The remaining notes are on the crystal's structure and ground state.", "The gap in r²SCAN is typically 20 to 30% too narrow, by our tests."], "values": {"filled_shells": {"Fe 3d": {"electrons_per_atom": 7.2, "centre_eV": -0.6, "lower_mark_eV": -3.4, "upper_mark_eV": 0.0}, "H 1s": {"electrons_per_atom": 1.4, "centre_eV": -3.45, "lower_mark_eV": -5.8, "upper_mark_eV": -2.4}}, "shares_within_0.3_eV_of_the_valence_band_top_percent": {"Fe 3d": 91, "Ca 3d": 5, "H 1s": 1, "the rest": 3}, "shares_within_0.3_eV_of_the_conduction_band_bottom_percent": {"Fe 3d": 57, "Ca 3d": 29, "H 1s": 9, "the rest": 4}, "shares_of_the_highest_filled_state_percent": {"Fe 3d": 93, "Ca 3d": 5, "the rest": 1}, "shares_of_the_lowest_empty_state_percent": {"Fe 3d": 63, "Ca 3d": 24, "H 1s": 9, "the rest": 4}}, "structure": {"cell": {"a": 6.981}, "sites": [["Ca", "8c", 0.25, 0.25, 0.25], ["Fe", "4a", 0, 0, 0], ["H", "24e", 0.2283, 0, 0]], "relaxed_in": "r²SCAN", "starting_structure": "a calculated one from the Materials Project"}, "ground_state": {"method": "r²SCAN", "program": "our DFT code", "energy_above_hull_meV_per_atom": 0, "magnetic_order": "none"}, "run_times": {"this_property": ["Our DFT code, r²SCAN single point with density of states, 2 runs (9 atoms, 6×6×6 k-mesh, 14×14×14 k-mesh for the density of states): 13 to 14 s each on 4 vCPUs (Intel Xeon).", "Of these, the runs added for the analysis of the shells (methods run: r²SCAN) used 56 vCPU-seconds.", "Of these, the runs added for the analysis of the band edges (methods run: r²SCAN) used 52 vCPU-seconds.", "A calculation may also rest on runs that weren't added for it."]}}